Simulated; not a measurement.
{"step": "AlHF* → AlF* + H*", "face": "γ-TiAl(110)", "about": "Part of a network of reactions for the thermal atomic layer deposition of TiAl on itself. The slab was cut from the crystal at rev-vdW-DF2's lattice (a = 2.808, c = 4.064 Å), and is 8.4 Å thick, with its lowest 57% of atoms held and Al outermost. Its indices are those of the usual four-atom cell, whose a is √2 times that one. In rev-vdW-DF2 it had the lowest surface energy, by only 1 to 3%, of 8 endings of 5 low-index faces that aren't polar, each in its smallest cell, at chemical potentials midway between those of the film's equilibria with its two neighbouring solids. In rev-vdW-DF2's tests of this slab with Cl, CO and an adatom, a finer k-mesh than the energies' moved an energy of adsorption by up to 0.02 eV (1.3%), a wider cell (where the site was the same) by 0.02 eV (1.4%), and more held layers by 0.09 eV (6.0%), where the percentages are of those energies' mean size. The film is taken to be this form of the crystal, though it may grow in another, or be amorphous. The clean slab has no moment in rev-vdW-DF2, but r²SCAN+rVV10 has a magnetic state that is 5 meV an atom lower, which isn't used.", "method": "Plane-wave PAW DFT in our DFT code. rev-vdW-DF2 made the structures and vibrations, from starts that learned potentials proposed, and r²SCAN+rVV10, optB88-vdW and RPBE are single points on those structures. optB88-vdW is close kin to rev-vdW-DF2, so their agreement shows little, and RPBE has no dispersion, so it binds large fragments too weakly. A star marks what is adsorbed. Each fragment is alone in its cell on a clean face, where a film that grows is crowded and rough. Energies are electronic, with no zero-point energy unless they say so. The slab is Al48Ti36, with its lowest 48 atoms held, in a cell of 1.37 nm² by 25 Å, with a dipole correction. Its k-mesh is 2×2 shifted for structures and 3×3 for energies, which are extrapolated from a Gaussian smearing of 0.2 eV. Each energy had a search for lower electronic states. rev-vdW-DF2's also tested for a magnet, and the other methods have spin only where it found one. Wavenumbers are with the slab held still, so by the reduced mass the stretch of a bond to one of its atoms is too low, by up to about half where that atom is much the lighter. Reactants and products are each at their lowest found, and apart, from runs that aren't among those timed here. Atoms count as bonded within 1.22 times the sum of their covalent radii plus 0.1 Å, and hollows of different stacking aren't told apart.", "search": "The learned potential PET-MAD began 18 scans and 40 guesses with the bonds half made, and refined the lowest, which it also tried at 24 other places. Another learned potential climbed from 32 copies of the lowest tops. DFT tried 2 of the lowest paths, and a lower one may exist. Moves between sites and conformers are taken to be faster than the step. One calculator jumped between all these structures, which is the likely cause of any warning on its trajectory's energy.", "known_errors": ["Against 15 barriers of small molecules on Ru, Rh, Ir and NiAl, derived from measurements (three are those of functionals that match molecular beams, one of them RPBE), the mean absolute error was 0.41 eV (46% of the mean size) in rev-vdW-DF2, 0.50 (55%) in r²SCAN+rVV10, 0.35 (39%) in optB88-vdW and 0.16 (18%) in RPBE. On average rev-vdW-DF2 put the 7 from the gas 0.56 eV (77%) too low, the 5 splittings on the surface 0.29 eV (31%) too low and the 3 recombinations 0.28 eV (22%) too high. In rev-vdW-DF2, 29 differences between them of over 0.2 eV (0.87 on average) were 58% off, and 86% had the right sign. So rev-vdW-DF2 missed our pass mark (0.2 eV and 25%, with differences under 50% off and 85% right in sign). RPBE met it. Trends between faces are barely tested. No measured case had a halogen, a precursor or a large ligand, or was on Mo or a silicide.", "In all 26 whole reactions that were checked against tabulated enthalpies (of metal halides, carbonyls and RuO₄), all four methods put the way from the gaseous precursor to the film too far uphill, by a mean 1.6 to 1.9 eV a molecule (47% to 57% of the mean size). Their spread doesn't show this error, and how it's shared among the steps is unknown.", "A random 162 steps were searched again on PET-MAD alone, about three times as hard and from another seed. In rev-vdW-DF2 its top was over 0.1 eV lower (about 14% of a typical barrier) in 24, and that much higher in 11. Only 10 of the lower ones were converged saddles that lead to the products, and those were at most 0.5 eV lower.", "As a test of the program alone, VASP made r²SCAN+rVV10 single points on the same structures for 1099 steps of smaller fragments without spin. Its barriers differed from our DFT code's by a mean 0.004 eV (0.6% of their mean size), and by at most 0.03."], "outcome": "In DFT a rough band between a minimum of the reactants and one of the products showed no saddle above both, so the top is the highest minimum on it.", "top_above_the_reactants_eV": {"rev-vdW-DF2": 0.18, "r²SCAN+rVV10": 0.21, "optB88-vdW": 0.24, "RPBE": 0.2, "range": "0.06 eV, 29% of their mean size (0.06 eV without RPBE)"}, "reaction_energy_eV": {"rev-vdW-DF2": -0.39, "r²SCAN+rVV10": -0.43, "optB88-vdW": -0.33, "RPBE": -0.37, "range": "0.10 eV, 26% of their mean size (0.10 eV without RPBE)", "signs": "agree"}, "rates": {"about": "By transition-state theory, at kT/h over the highest in free energy of the top and the two sides, with no tunnelling, diffusion or count of equivalent paths. Where two fragments meet, a constant is per site, and is to be multiplied by both coverages. The adsorbate's atoms vibrate harmonically on a rigid slab, with imaginary modes and those under 50 cm⁻¹ raised to that, which understates the entropy of what is loosely bound.", "°C": [200, 300, 400], "forward": {"rev-vdW-DF2_zero_point_change_to_the_top_eV": -0.02, "rev-vdW-DF2_prefactor_over_the_top_at_300_°C_per_s": "4.1e+13", "log10_rate_constant_per_s": {"rev-vdW-DF2": [11.9, 12.2, 12.5], "r²SCAN+rVV10": [11.6, 12.0, 12.3], "optB88-vdW": [11.3, 11.7, 12.1], "RPBE": [11.7, 12.1, 12.4], "range": [0.6, 0.5, 0.4], "range_without_RPBE": [0.6, 0.5, 0.4]}}, "backward": {"rev-vdW-DF2_zero_point_change_to_the_top_eV": -0.03, "rev-vdW-DF2_prefactor_over_the_top_at_300_°C_per_s": "1.6e+13", "log10_rate_constant_per_s": {"rev-vdW-DF2": [7.4, 8.5, 9.3], "r²SCAN+rVV10": [6.6, 7.9, 8.8], "optB88-vdW": [7.4, 8.5, 9.3], "RPBE": [7.4, 8.5, 9.3], "range": [0.8, 0.6, 0.5], "range_without_RPBE": [0.8, 0.6, 0.5]}}}, "in_rev-vdW-DF2": {"apart": {"AlHF*": "Al to 4 Al and 1 Ti; F to 1 Al", "AlF*": "Al to 4 Al and 1 Ti", "H*": "H to 1 Al and 2 Ti"}, "along_the_path": {"before": {"eV_against_the_top_on_the_structures_mesh": 0.0, "parting_Al1–H3_Å": 1.86, "bonded": "Al to 2 Al and 2 Ti; H to 1 Ti"}, "top": {"eV_against_the_top_on_the_structures_mesh": 0.0, "parting_Al1–H3_Å": 1.86, "bonded": "Al to 2 Al and 2 Ti; H to 1 Ti"}, "after": {"eV_against_the_top_on_the_structures_mesh": -0.55, "parting_Al1–H3_Å": 4.33, "bonded": "Al to 4 Al and 1 Ti; H to 2 Ti"}}, "at_the_top": {"bonds_to_the_slab_Å": {"Al1–Al(s)": [2.62, 2.62], "Al1–Ti(s)": [2.66, 2.8], "H3–Ti(s)": [1.85]}, "own_bonds_Å": {"Al1–F2": 1.67, "Al1–H3": 1.86}, "bader_charge_e": -0.83, "bader_charges_e": {"Al1": 0.75, "F2": -0.88, "H3": -0.7}, "work_function_eV": {"clean": 4.29, "with_it": 4.63}, "d_band_centre_of_the_bonded_atoms_when_clean_eV": 1.13, "largest_move_of_a_slab_atom_Å": 0.3, "wavenumbers_cm-1": "65 81 157 191 209 255 765 789 1299", "structure_Å": "Al1 0.00 0.00 1.18; F2 -0.01 0.01 2.86; H3 -0.04 -1.79 0.67; Ti(s) 0.00 -1.32 -1.12; Ti(s) -0.01 1.43 -1.22; Al(s) -2.33 0.12 -0.02; Al(s) 2.32 0.12 -0.02"}}, "notes": ["Another path has a saddle in rev-vdW-DF2, at +0.32 eV from this top."], "run_times": ["a search for a fragment's poses with the learned potential PET-MAD (87 atoms): 187 s on 16 vCPUs (AMD EPYC).", "a search for a step's saddles with the learned potential PET-MAD (87 atoms): 964 s on 16 vCPUs (AMD EPYC).", "rev-vdW-DF2 search for a saddle and its ends in our DFT code, with the learned potential PET-MAD choosing the steps (87 atoms): 3,041 s on 16 vCPUs (Intel Xeon).", "rev-vdW-DF2 relaxation of a slab in our DFT code (84 atoms): 24 s on 16 vCPUs (AMD EPYC).", "rev-vdW-DF2 single point on a slab in our DFT code, with a search for lower electronic states, 3 runs (84 to 87 atoms): 22 to 359 s each on 16 vCPUs (AMD EPYC, Intel Xeon).", "r²SCAN+rVV10 single point on a slab in our DFT code, with a search for lower electronic states, 2 runs (84 to 87 atoms): 85 to 239 s each on 16 vCPUs (AMD EPYC, Intel Xeon).", "optB88-vdW single point on a slab in our DFT code, with a search for lower electronic states, 2 runs (84 to 87 atoms): 35 to 45 s each on 16 vCPUs (AMD EPYC).", "RPBE single point on a slab in our DFT code, with a search for lower electronic states, 2 runs (84 to 87 atoms): 26 to 41 s each on 16 vCPUs (AMD EPYC).", "searches for saddles and their ends with a learned potential, and not DFT (87 atoms): 37 s on one shared H100.", "rev-vdW-DF2 force constants of an adsorbate by finite differences in our DFT code (87 atoms): 274 s on 16 vCPUs (Intel Xeon)."]}